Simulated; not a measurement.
{"formula": "K2BiF8", "space_group": "C2/m", "property": "electric field gradients and quadrupole couplings", "method": {"name": "r²SCAN", "program": "dft", "known_error": "In our tests on 74 crystals, none a known magnet or with a U, 83 quadrupole couplings lay typically 10% from the measured ones, but small ones can be far off, and in four salts with nearly degenerate d orbitals Fe's Mössbauer splittings were mostly 1.6 to 3 times too large."}, "notes": ["The gradients are for atoms at rest. Vzz is the tensor's principal value of largest size. A coupling is the size of eQVzz/h, for the isotope's tabulated quadrupole moment Q (Stone, IAEA, INDC(NDS)-0833, 2021, and for Bi arXiv:2503.19488). A site's number counts its element's sites in the structure's order. The gradients are calculated with harder PAW data than usual, which can change the gradients at elements other than Bi by about a tenth.", "Spin–orbit coupling is left out, which can move the gradients at and beside Bi. In our tests it moved some heavy elements' by next to nothing, and Bi's in Bi₂Se₃ by over half.", "The gradients are those of the magnetic state, whose order, uneven filling of the orbitals or slight distortion can give a site a gradient or an asymmetry that the structure's symmetry forbids. Where it makes a site's atoms differ, the largest is given. An NQR line leaves out the hyperfine field of that order, which would split it.", "The remaining notes are on the crystal's structure and ground state.", "Where the moments lie on non-metals, the gap in r²SCAN can be far narrower than a hybrid functional's.", "r²SCAN can choose the wrong magnetic order, or give one to a crystal that really has none."], "caution": "Some of these results are doubtful; see the notes after them.", "structure": {"cell": {"a": 10.71, "b": 7.914, "c": 4.905, "beta": 104.67}, "sites": [["K", "4i", 0.3332, 0, 0.5723], ["Bi", "2a", 0, 0, 0], ["F", "4i", 0.1145, 0, 0.7369], ["F", "4i", 0.4351, 0, 0.1142], ["F", "8j", 0.1172, 0.1742, 0.2318]], "relaxed_in": "r²SCAN", "starting_structure": "a calculated one from the Alexandria database"}, "values": {"sites": {"K": {"Vzz_1e21_V_per_m2": -2.18, "asymmetry": 0.55, "isotope": "39K", "quadrupole_coupling_size_MHz": 3.17, "highest_NQR_line_MHz": 1.67}, "Bi": {"Vzz_1e21_V_per_m2": -8.6, "asymmetry": 0.95, "Vzz_axis": "along a", "isotope": "209Bi", "quadrupole_coupling_size_MHz": 87.8, "highest_NQR_line_MHz": 13.5}, "F1": {"Vzz_1e21_V_per_m2": 18.2, "asymmetry": 0.02}, "F2": {"Vzz_1e21_V_per_m2": 26.1, "asymmetry": 0.07}, "F3": {"Vzz_1e21_V_per_m2": 17.6, "asymmetry": 0.06}}}, "ground_state": {"method": "r²SCAN", "program": "dft", "energy_above_hull_meV_per_atom": 76, "magnetic_order": "ferromagnetic", "kind_of_order_is_decided_in_this_method": false}, "notes_on_the_results": {"notes": ["By Löwdin's projections, Bi's p orbital along the axis of Vzz holds 0.46 electrons, and the two across it 0.45 each on average. These counts move charge from anions to cations, so they compare only between sites with like neighbours, and to about 0.03 electron. In our tests an imbalance of under 0.2 electron followed the gradient poorly.", "Where the asymmetry is near 1, Vzz's sign and axis say little.", "The remaining notes are on the crystal's structure and ground state.", "The magnetic order is undecided, since the lowest states are too close to rank with confidence."]}, "run_times": {"this_property": ["r²SCAN single point with electric field gradients (11 atoms, 256 k-points, spin-polarised, 800 eV cutoff): 41 s on 16 vCPUs (Intel Xeon).", "r²SCAN single point (11 atoms, 256 k-points, spin-polarised): 29 s on 16 vCPUs (Intel Xeon).", "Together these used 19 vCPU-minutes."]}}